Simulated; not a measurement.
{"material": "In(101) on B-ended MoB₂(0001) (rhombohedral MoB₂ structure)", "family": "metal films on borides", "design": {"metal": "In(101)", "substrate": "MoB2(0001):B"}, "interface": "In(101) on B-ended MoB₂(0001) (rhombohedral MoB₂ structure)", "metal_structure": "body-centred tetragonal", "model": "A clean film on a clean face, at 0 K. It is strained to a common cell with at least six of its atoms to a layer, and never to a smaller one or a multiple of that, even where the two lattices match, so it usually meets the face at many different sites. The work of adhesion is the work to part them, or twice the metal's surface energy if that is less. The contact angle follows from it by the Young–Dupré equation.", "method": "r²SCAN+rVV10 with PAW at 450 eV, in the DFT code. The learned potential PET-MAD searched for the face's reconstruction and the film's placing, and DFT relaxed the lowest that it found, with the ceramic's lower half held and the film's outer layers rigid. There is no dipole correction. Each material's crystal and surface energy, and an insulator's band edges, were calculated once beforehand, and aren't among this design's timed runs.", "check_against_measurements": {"summary": "The work of adhesion was compared with published wetting, mostly read at second hand (Samsonov 1973, Passerone 2006 and 2007, and others). Nearly all is of liquid drops, whose works were divided by 0.78, the median ratio of the liquids' measured tensions to the calculated surface energies. On 18 pairs, changes were 1.21 J/m² off, against 1.36 for predicting none. All 18 were calculated to wet fully, though 13 were measured at over 90°, perhaps on oxidised faces. Each value is then twice the metal's surface energy, whatever the substrate. With one disputed pair, Cu on TiB₂, the method is no better than predicting no change. The height is unchecked. Those pairs are all on TiB₂, ZrB₂ and HfB₂, so the other borides are unchecked, as are films of Sb, Bi and compounds.", "properties": {"work of adhesion": {"bar": "missed, with an error in a change of 1.21 J/m² where at most 0.45 was allowed, and 55% of signs right where 80% were needed", "least_change_taken_as_resolved": "1.3 J/m²"}}}, "known_limit": "The work to part is the strained film's, while the metal's surface energy is the unstrained one. The contact angle, the cap on the work of adhesion and any interface energy therefore mix the two, and may be biased where the strain changes the film's area by over 5%, as it does in this cell. The size of that bias wasn't calculated.", "warnings": ["This face's ending names its highest atoms, or an ionic crystal's highest cation, which needn't make up its whole outer plane."], "work_of_adhesion_J_per_m2": 1.03, "work_to_part_J_per_m2": 1.57, "work_to_part_before_sides_relax_J_per_m2": 1.64, "work_to_part_by_PET_MAD_J_per_m2": 1.01, "given_back_as_sides_relax_J_per_m2": {"film": 0.05, "ceramic": 0.01}, "contact_angle_degrees": 0, "metal_surface_energy_J_per_m2": 0.52, "ceramic_surface_energy_mean_of_both_faces_J_per_m2": 3.67, "first_layer_above_highest_ceramic_atom_angstrom": 2.38, "first_layer_to_nearest_ceramic_atom": {"In–B": {"least_angstrom": 2.49, "mean_angstrom": 2.54, "film_atoms": 7, "film_atoms_near_the_least": 7, "near_means_within_angstrom": 0.35}, "In–Mo": {"least_angstrom": 3.73, "mean_angstrom": 4.14, "film_atoms": 7, "film_atoms_near_the_least": 1, "near_means_within_angstrom": 0.35}}, "in_the_top_angstrom_of_a_cell_of_the_bare_face": "2 B", "area_angstrom2": 70.6, "film_principal_strains": [0.0571, 0.0044], "angle_as_laid_between_film_shortest_in_plane_bond_and_face_shortest_repeat_degrees": 19.1, "k_mesh": [3, 3, 1], "crystals": ["MoB₂ is indexed in R-3m, with a = 3.010 Å, c = 20.848 Å, as DFT relaxed it. It started from the Materials Project's entry mp-2331, which PET-MAD relaxed first."], "structure_relaxed_by_PET_MAD": {"cell_angstrom": [[9.029, 0.0, 0.0], [4.514, 7.819, 0.0], [0.0, 0.0, 33.55]], "elements": ["B", "B", "B", "B", "B", "B", "B", "B", "B", "B", "B", "B", "B", "B", "B", "B", "B", "B", "Mo", "Mo", "Mo", "Mo", "Mo", "Mo", "Mo", "Mo", "Mo", "B", "B", "B", "B", "B", "B", "B", "B", "B", "B", "B", "B", "B", "B", "B", "B", "B", "B", "Mo", "Mo", "Mo", "Mo", "Mo", "Mo", "Mo", "Mo", "Mo", "B", "B", "B", "B", "B", "B", "B", "B", "B", "B", "B", "B", "B", "B", "B", "B", "B", "B", "Mo", "Mo", "Mo", "Mo", "Mo", "Mo", "Mo", "Mo", "Mo", "B", "B", "B", "B", "B", "B", "B", "B", "B", "B", "B", "B", "B", "B", "B", "B", "B", "B", "Mo", "Mo", "Mo", "Mo", "Mo", "Mo", "Mo", "Mo", "Mo", "In", "In", "In", "In", "In", "In", "In", "In", "In", "In", "In", "In", "In", "In", "In", "In", "In", "In", "In", "In", "In", "In", "In", "In", "In", "In", "In", "In"], "positions_angstrom": [[6.017, 6.952, 17.81], [3.007, 1.73, 17.788], [4.518, 4.345, 17.788], [9.032, 6.948, 17.81], [6.026, 1.736, 17.79], [7.521, 4.34, 17.812], [12.033, 6.956, 17.788], [9.023, 1.728, 17.793], [10.529, 4.346, 17.79], [4.504, 7.818, 17.781], [1.501, 2.605, 17.786], [3.01, 5.213, 17.782], [7.526, 7.821, 17.783], [4.514, 2.603, 17.784], [6.014, 5.213, 17.78], [10.537, 7.825, 17.78], [7.526, 2.597, 17.779], [9.028, 5.207, 17.782], [4.515, 6.092, 16.18], [1.494, 0.873, 16.182], [3.006, 3.475, 16.187], [7.521, 6.082, 16.19], [4.518, 0.861, 16.181], [6.016, 3.468, 16.182], [10.537, 6.085, 16.181], [7.521, 0.869, 16.144], [9.016, 3.473, 16.181], [4.514, 7.818, 14.602], [1.5, 2.605, 14.612], [3.006, 5.212, 14.612], [7.521, 7.819, 14.612], [4.512, 2.604, 14.612], [6.015, 5.212, 14.612], [10.527, 7.815, 14.602], [7.519, 2.609, 14.602], [9.025, 5.211, 14.612], [4.512, 6.08, 13.972], [1.503, 0.87, 13.973], [3.005, 3.475, 13.975], [7.52, 6.082, 13.977], [4.508, 0.869, 13.972], [6.013, 3.477, 13.973], [10.529, 6.079, 13.973], [7.52, 0.87, 13.957], [9.025, 3.478, 13.972], [0.002, -0.0, 12.388], [1.506, 2.608, 12.393], [3.01, 5.212, 12.393], [3.01, 0.0, 12.393], [4.514, 2.607, 12.393], [6.02, 5.214, 12.392], [6.018, -0.001, 12.388], [7.524, 2.609, 12.388], [9.028, 5.213, 12.392], [4.514, 6.082, 10.839], [1.505, 0.869, 10.839], [3.01, 3.475, 10.839], [7.524, 6.082, 10.839], [4.514, 0.869, 10.839], [6.019, 3.475, 10.839], [10.534, 6.082, 10.839], [7.524, 0.869, 10.839], [9.029, 3.475, 10.839], [6.019, 6.95, 10.789], [3.01, 1.738, 10.789], [4.514, 4.344, 10.789], [9.029, 6.95, 10.789], [6.019, 1.738, 10.789], [7.524, 4.344, 10.789], [12.038, 6.95, 10.789], [9.029, 1.738, 10.789], [10.534, 4.344, 10.789], [4.515, 7.819, 9.233], [1.505, 2.606, 9.233], [3.01, 5.212, 9.233], [7.524, 7.819, 9.233], [4.515, 2.606, 9.233], [6.02, 5.212, 9.233], [10.534, 7.819, 9.233], [7.524, 2.606, 9.233], [9.029, 5.212, 9.233], [6.019, 6.95, 7.6], [3.01, 1.737, 7.6], [4.514, 4.344, 7.6], [9.029, 6.95, 7.6], [6.019, 1.737, 7.6], [7.524, 4.344, 7.6], [12.038, 6.95, 7.6], [9.029, 1.737, 7.6], [10.534, 4.344, 7.6], [4.514, 7.819, 6.978], [1.505, 2.606, 6.978], [3.01, 5.213, 6.978], [7.524, 7.819, 6.978], [4.514, 2.606, 6.978], [6.019, 5.213, 6.978], [10.534, 7.819, 6.978], [7.524, 2.606, 6.978], [9.029, 5.213, 6.978], [6.019, 6.95, 5.5], [3.01, 1.737, 5.5], [4.514, 4.344, 5.5], [9.029, 6.95, 5.5], [6.019, 1.737, 5.5], [7.524, 4.344, 5.5], [12.038, 6.95, 5.5], [9.029, 1.737, 5.5], [10.534, 4.344, 5.5], [1.69, 2.063, 20.21], [4.871, 3.045, 20.203], [8.227, 4.338, 20.212], [5.619, 6.304, 20.192], [11.424, 5.306, 20.193], [8.631, 7.57, 20.202], [7.514, 0.873, 19.821], [8.667, 2.387, 22.702], [2.939, 3.519, 22.839], [6.15, 4.588, 22.814], [12.626, 6.933, 22.672], [9.424, 5.764, 22.818], [6.752, 8.002, 22.801], [5.546, 1.217, 22.701], [9.346, 0.547, 25.351], [3.541, 1.664, 25.351], [6.766, 2.781, 25.351], [4.186, 5.015, 25.351], [9.99, 3.898, 25.351], [7.411, 6.132, 25.351], [10.635, 7.249, 25.351], [10.573, 2.217, 28.05], [4.768, 3.334, 28.05], [7.993, 4.451, 28.05], [5.413, 6.686, 28.05], [11.218, 5.568, 28.05], [8.638, 7.802, 28.05], [7.348, 1.1, 28.05]]}, "structure_relaxed_by_DFT": {"cell_angstrom": [[9.029, 0.0, 0.0], [4.514, 7.819, 0.0], [0.0, 0.0, 33.55]], "elements": ["B", "B", "B", "B", "B", "B", "B", "B", "B", "B", "B", "B", "B", "B", "B", "B", "B", "B", "Mo", "Mo", "Mo", "Mo", "Mo", "Mo", "Mo", "Mo", "Mo", "B", "B", "B", "B", "B", "B", "B", "B", "B", "B", "B", "B", "B", "B", "B", "B", "B", "B", "Mo", "Mo", "Mo", "Mo", "Mo", "Mo", "Mo", "Mo", "Mo", "B", "B", "B", "B", "B", "B", "B", "B", "B", "B", "B", "B", "B", "B", "B", "B", "B", "B", "Mo", "Mo", "Mo", "Mo", "Mo", "Mo", "Mo", "Mo", "Mo", "B", "B", "B", "B", "B", "B", "B", "B", "B", "B", "B", "B", "B", "B", "B", "B", "B", "B", "Mo", "Mo", "Mo", "Mo", "Mo", "Mo", "Mo", "Mo", "Mo", "In", "In", "In", "In", "In", "In", "In", "In", "In", "In", "In", "In", "In", "In", "In", "In", "In", "In", "In", "In", "In", "In", "In", "In", "In", "In", "In", "In"], "positions_angstrom": [[6.009, 6.95, 17.776], [3.003, 1.73, 17.748], [4.517, 4.344, 17.753], [9.029, 6.952, 17.777], [6.022, 1.732, 17.753], [7.52, 4.338, 17.779], [12.033, 6.956, 17.757], [9.017, 1.732, 17.756], [10.525, 4.348, 17.751], [4.504, 7.82, 17.764], [1.498, 2.604, 17.764], [3.006, 5.215, 17.763], [7.52, 7.822, 17.755], [4.512, 2.603, 17.764], [6.01, 5.21, 17.755], [10.533, 7.821, 17.76], [7.52, 2.598, 17.759], [9.029, 5.209, 17.755], [4.511, 6.085, 16.184], [1.494, 0.869, 16.187], [3.006, 3.474, 16.195], [7.52, 6.079, 16.197], [4.513, 0.863, 16.184], [6.016, 3.468, 16.186], [10.536, 6.084, 16.185], [7.519, 0.867, 16.156], [9.021, 3.472, 16.185], [4.511, 7.818, 14.606], [1.503, 2.604, 14.613], [3.006, 5.212, 14.612], [7.521, 7.817, 14.612], [4.512, 2.607, 14.612], [6.017, 5.212, 14.612], [10.531, 7.819, 14.606], [7.522, 2.605, 14.606], [9.025, 5.212, 14.612], [4.514, 6.08, 13.994], [1.504, 0.869, 13.995], [3.007, 3.474, 14.0], [7.522, 6.081, 14.001], [4.51, 0.867, 13.994], [6.015, 3.475, 13.995], [10.531, 6.079, 13.994], [7.522, 0.868, 13.982], [9.027, 3.476, 13.995], [-0.0, 0.0, 12.388], [1.504, 2.606, 12.392], [3.009, 5.213, 12.392], [3.009, -0.0, 12.391], [4.514, 2.606, 12.392], [6.018, 5.213, 12.391], [6.018, -0.001, 12.388], [7.522, 2.606, 12.388], [9.028, 5.212, 12.391], [4.514, 6.082, 10.839], [1.505, 0.869, 10.839], [3.01, 3.475, 10.839], [7.524, 6.082, 10.839], [4.514, 0.869, 10.839], [6.019, 3.475, 10.839], [10.534, 6.082, 10.839], [7.524, 0.869, 10.839], [9.029, 3.475, 10.839], [6.019, 6.95, 10.789], [3.01, 1.738, 10.789], [4.514, 4.344, 10.789], [9.029, 6.95, 10.789], [6.019, 1.738, 10.789], [7.524, 4.344, 10.789], [12.038, 6.95, 10.789], [9.029, 1.738, 10.789], [10.534, 4.344, 10.789], [4.515, 7.819, 9.233], [1.505, 2.606, 9.233], [3.01, 5.212, 9.233], [7.524, 7.819, 9.233], [4.515, 2.606, 9.233], [6.02, 5.212, 9.233], [10.534, 7.819, 9.233], [7.524, 2.606, 9.233], [9.029, 5.212, 9.233], [6.019, 6.95, 7.6], [3.01, 1.737, 7.6], [4.514, 4.344, 7.6], [9.029, 6.95, 7.6], [6.019, 1.737, 7.6], [7.524, 4.344, 7.6], [12.038, 6.95, 7.6], [9.029, 1.737, 7.6], [10.534, 4.344, 7.6], [4.514, 7.819, 6.978], [1.505, 2.606, 6.978], [3.01, 5.213, 6.978], [7.524, 7.819, 6.978], [4.514, 2.606, 6.978], [6.019, 5.213, 6.978], [10.534, 7.819, 6.978], [7.524, 2.606, 6.978], [9.029, 5.213, 6.978], [6.019, 6.95, 5.5], [3.01, 1.737, 5.5], [4.514, 4.344, 5.5], [9.029, 6.95, 5.5], [6.019, 1.737, 5.5], [7.524, 4.344, 5.5], [12.038, 6.95, 5.5], [9.029, 1.737, 5.5], [10.534, 4.344, 5.5], [1.601, 2.182, 20.218], [4.775, 2.975, 20.214], [8.266, 4.43, 20.192], [5.649, 6.267, 20.188], [11.524, 5.346, 20.204], [8.531, 7.61, 20.188], [7.487, 0.885, 19.886], [8.706, 2.416, 22.779], [2.928, 3.504, 22.92], [6.196, 4.491, 22.831], [12.652, 6.857, 22.788], [9.435, 5.816, 22.849], [6.677, 7.987, 22.835], [5.497, 1.209, 22.787], [9.358, 0.545, 25.41], [3.554, 1.662, 25.41], [6.778, 2.779, 25.41], [4.199, 5.013, 25.41], [10.003, 3.896, 25.41], [7.423, 6.13, 25.41], [10.648, 7.247, 25.41], [10.585, 2.215, 28.109], [4.781, 3.332, 28.109], [8.006, 4.449, 28.109], [5.426, 6.683, 28.109], [11.23, 5.566, 28.109], [8.651, 7.8, 28.109], [7.361, 1.098, 28.109]]}, "work_of_adhesion_is_capped": "The calculated work to part is larger than the metal's own work of cohesion, so the work of adhesion is the latter. The work to part is the interface's, and a margin of under about 0.1 J/m² doesn't settle which would break first.", "run_times": ["search of a film's placings with PET-MAD (136 atoms): 72 s on 16 vCPUs (AMD EPYC).", "r²SCAN+rVV10 relaxation of a slab, 5 runs (28 to 136 atoms): 37 to 425 s each on 16 vCPUs (AMD EPYC, Intel Xeon)."]}